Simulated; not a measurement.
{"formula": "Cr3PtB3", "space_group": "Cmcm", "property": "magnetic moments under pressure", "method": {"name": "r²SCAN, from cells of slightly less and more volume with the shape and atoms relaxed, at 0 K", "program": "dft", "known_error": "In our tests of r²SCAN on three strongly magnetic metals, the net moment's fall with pressure was within 12% of the measured one in two of them, but three times too small in YFe₂, and in 29 crystals whose d ln m/d ln V was 1 or more, another meta-GGA found no magnetic order in half, and typically differed by a factor of two in the rest."}, "notes": ["r²SCAN can give V, Cr or Mn moments that are too large, or that the real metal lacks, and may then make it far too soft. In one test, on ten metals in which a third or more of the atoms were of those elements and had at least 1 μB, three bulk moduli were 24 to 43% below the measured ones, and the rest within 18%.", "The values leave out spin–orbit coupling.", "The remaining notes are on the crystal's structure and ground state.", "r²SCAN puts the magnetic metals Cr, Fe and Co too low in energy beside many of their compounds, so one that has been made can seem unstable, most of all where that element is among its competing phases.", "r²SCAN can give a metal moments that are too large, or that the real one lacks, and can choose the wrong order."], "values": {"log_moment_slope_with_log_volume": 2.08, "hydrostatic_bulk_modulus_GPa": 175}, "structure": {"cell": {"a": 3.21, "b": 8.251, "c": 10.809}, "sites": [["Cr", "4c", 0, -0.0001, 0.25], ["Cr", "8f", 0, 0.2888, 0.1186], ["Pt", "4a", 0, 0, 0], ["B", "4c", 0, 0.7109, 0.25], ["B", "8f", 0, 0.4069, 0.6164]], "relaxed_in": "r²SCAN", "starting_structure": "a guess, made by putting other elements into a known structure and scaling its cell"}, "ground_state": {"method": "r²SCAN", "program": "dft", "energy_above_hull_meV_per_atom": 122, "magnetic_order": "antiferromagnetic"}, "notes_on_the_results": {"notes": ["With 2% less and more volume (steps of 0.02 in ln V), and the shape and atoms relaxed, in the same magnetic order, the pressure changes by +3.64 and −3.37 GPa, which is a bulk modulus of 175 GPa. Each 1% of volume changes a by 0.33%, b by 0.45% and c by 0.23%.", "The integral of the spin density's size, which is 1.19 μB per atom, changes by −4.33% when squeezed and by +3.99% when stretched, so d ln m/d ln V is 2.08."]}, "run_times": {"this_property": ["r²SCAN relaxation in a fixed cell, 6 runs (14 atoms, 648 k-points, spin-polarised): from 40 s (2 steps) to 2.3 min (3 steps) on 16 vCPUs, summing to 8.6 min."]}}